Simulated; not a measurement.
{"formula": "NaLa6OsI12", "space_group": "R-3", "property": "a calculation that gave no result", "of": {"calculation": "the dielectric response"}, "method": {"name": "the dielectric response, for the crystal as relaxed in r²SCAN+rVV10", "program": "dft"}, "notes": ["Perturbation theory here doesn't take r²SCAN+rVV10 with spin. So this calculation moves atoms for the vibrations and the Born charges, and takes the electronic permittivity from HSE06, or failing that from PBEsol. It also repeats the whole in PBEsol, for comparison.", "The remaining notes are on the crystal's structure and ground state.", "With spin–orbit coupling a gap in r²SCAN+rVV10 is usually too narrow, so it needn't be nearer the real one than the gap without.", "r²SCAN+rVV10 can choose the wrong magnetic order, or give one to a crystal that really has none."], "caution": "The crystal's structure or ground state is in some doubt; see the notes after the results.", "structure": {"cell": {"a": 16.133, "c": 11}, "sites": [["Na", "3a", 0, 0, 0], ["La", "18f", 0.0455, 0.1621, 0.3481], ["Os", "3b", 0, 0, 0.5], ["I", "18f", 0.0196, 0.5883, 0.1653], ["I", "18f", 0.0515, 0.1829, 0.8368]], "relaxed_in": "r²SCAN+rVV10", "starting_structure": "a measured one from the Crystallography Open Database"}, "ground_state": {"method": "r²SCAN+rVV10", "program": "dft", "energy_above_hull_meV_per_atom": 0, "magnetic_order": "antiferromagnetic"}, "notes_on_the_results": {"notes": ["It was stopped before it finished.", "The remaining notes are on the crystal's structure and ground state.", "The ground state's band edges weren't searched for again with spin–orbit coupling, so its gap with that may be too wide.", "Where a spin is spread over several atoms, as here, the gap in r²SCAN+rVV10 was typically about half of HSE06's in our tests."]}, "run_times": {"this_calculation": ["r²SCAN+rVV10 finite-difference Γ-point phonons with their ground state, unfinished (40 atoms, 3×3×3 k-mesh, spin-polarised): 9.5 h on 16 vCPUs (Intel Xeon)."]}}